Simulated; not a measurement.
{"formula": "Tl4Pa3SbO12", "space_group": "Im-3m", "property": "effective masses", "method": {"name": "r²SCAN without spin–orbit coupling or phonons, as the bare bands' conductivity masses, averaged over each edge's carriers at 300 K", "program": "The DFT code and BoltzTraP2 26.3.1", "known_error": "We have no test on f bands, whose masses depend strongly on the functional."}, "notes": ["The distance to the next band is the least at one k-point, among the states within 0.1 eV of the edge.", "The calculated cell is nearly 4 copies of a smaller one. That folds the bands, so the next band can be the same one, brought from another wavevector.", "In reality an actinide's 5f bands are much changed by spin–orbit coupling and by correlation, which are left out, so the figures for any edge that is made of them are only a rough guide.", "The remaining notes are on the crystal's structure and ground state.", "Few compounds of Pa have been made, so a missing competing phase is likelier than usual.", "Where empty 5f levels set the gap, that in r²SCAN can be far narrower than a hybrid functional's, and we haven't tested it against measurement.", "With spin–orbit coupling a gap in r²SCAN is usually too narrow, so it needn't be nearer the real one than the gap without."], "structure": {"cell": {"a": 8.587}, "sites": [["Tl", "8c", 0.25, 0.25, 0.25], ["Pa", "6b", 0, 0.5, 0.5], ["Sb", "2a", 0, 0, 0], ["O", "12d", 0.25, 0, 0.5], ["O", "12e", 0.2378, 0, 0]], "relaxed_in": "r²SCAN", "starting_structure": "a calculated one from the Alexandria database"}, "values": {"electron_mass_mₑ": 2.4, "electron_density_of_states_mass_mₑ": 3.2, "effective_density_of_conduction_states_at_300_K_per_cm3": 1.4e+20, "distance_to_the_next_conduction_band_eV": 0.0, "hole_mass_mₑ": 0.79, "hole_density_of_states_mass_mₑ": 1.9, "effective_density_of_valence_states_at_300_K_per_cm3": 6.4e+19, "distance_to_the_next_valence_band_eV": 0.0}, "ground_state": {"method": "r²SCAN", "program": "dft", "energy_above_hull_meV_per_atom": 34, "magnetic_order": "none"}, "notes_on_the_results": {"notes": ["Two bands meet at the conduction bottom, to within 5 meV.", "Three bands meet at the valence top, to within 5 meV."]}, "run_times": {"this_property": ["r²SCAN single point with band energies (20 atoms, 3×3×3 k-mesh, bands at 16 k-points): 16 s on 4 vCPUs (Intel Xeon).", "r²SCAN single point with band energies, 5 runs (20 atoms, 3×3×3 k-mesh): from 8 s (bands at 69 k-points) to 35 s (bands at 320 k-points) on 16 vCPUs (Intel Xeon), summing to 92 s.", "BoltzTraP2, band interpolation and Boltzmann transport (20 atoms, 9 bands, 208 irreducible k-points): 8 s on 4 vCPUs (Intel Xeon).", "Together these used 26 vCPU-minutes."]}}